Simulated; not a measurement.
{"formula": "Pd4Cu3", "space_group": "R-3m", "property": "plasma frequency and Fermi velocity", "method": {"name": "r²SCAN", "program": "The DFT code and BoltzTraP2 26.3.1", "known_error": "In our tests on 28 metals, its plasma frequencies missed the measured ones by 13% in the median and were mostly too high, most of all in the magnets Fe and FeSn, at 1.7 and 2.6 times the measured."}, "notes": ["BoltzTraP2 interpolated the bands from 12512 irreducible k-points. The sums over the Fermi surface are at 300 K, without spin–orbit coupling. The plasma frequency is Drude's, unscreened. All electrons are taken to have one mean free path λ, which isn't calculated. Correlations that make electrons heavier are left out."], "values": {"plasma_frequency_eV": 4.66, "rms_fermi_velocity_1e5_m_per_s": 3.95, "resistivity_times_mean_free_path_1e-16_ohm_m2": 11.7, "lowest_plasma_frequency_eV": 4.13, "highest_plasma_frequency_eV": 5.57, "resistivity_times_mean_free_path_along_best_axis_1e-16_ohm_m2": 9.46, "resistivity_times_mean_free_path_along_worst_axis_1e-16_ohm_m2": 13.2}, "structure": {"cell": {"a": 4.291, "c": 18.044}, "sites": [["Pd", "6c", 0, 0, 0.1411], ["Pd", "6c", 0, 0, 0.4208], ["Cu", "3a", 0, 0, 0], ["Cu", "6c", 0, 0, 0.2835]], "relaxed_in": "r²SCAN", "starting_structure": "a calculated one from the Alexandria database"}, "ground_state": {"method": "r²SCAN", "program": "dft", "energy_above_hull_meV_per_atom": 94, "magnetic_order": "none"}, "notes_on_the_results": {"notes": ["The plasma frequency is 4.13 eV in the ab plane and 5.57 along c, with a root mean square of 4.66. On their own k-mesh, these sums have 0.73 states per eV and atom at the Fermi level.", "The resistivity times λ is 13.2 × 10⁻¹⁶ Ω m² in the ab plane and 9.46 along c, with a harmonic mean of 11.7."]}, "run_times": {"this_property": ["r²SCAN single point with band energies, 2 runs (7 atoms, 500 k-points): 22 s (bands at 98 k-points) and 28 s (bands at 264 k-points) on 4 vCPUs (Intel Xeon).", "r²SCAN single point with band energies, 25 runs (7 atoms, 500 k-points): from 12 s (bands at 897 k-points) to 27 s (bands at 1,043 k-points) on 16 vCPUs, summing to 6.9 min.", "BoltzTraP2, band interpolation and Boltzmann transport, 4 runs (7 atoms, 6 bands): from 9 s (98 irreducible k-points) to 27 s (1,794 irreducible k-points) on 4 vCPUs (AMD EPYC), summing to 68 s.", "BoltzTraP2, band interpolation and Boltzmann transport, 2 runs (7 atoms, 6 bands): 92 s (4,925 irreducible k-points) and 11 min (12,512 irreducible k-points) on 32 vCPUs (AMD EPYC).", "Together these used 8.9 vCPU-hours."]}}